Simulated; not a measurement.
{"formula": "CaScFe2Si2C", "space_group": "Cm", "property": "magnetic ordering temperature, exchange couplings and magnons", "method": {"name": "r²SCAN linear response, with a classical Monte Carlo", "program": "The DFT code and UppASD 6.0.2"}, "notes": ["The spins are turned slightly, with all the electrons free to relax, and the energy is mapped on E = −Σ J e·e over pairs of unit vectors, so a positive J favours parallel spins.", "The model leaves out anisotropy, which can hold a collinear order against a small gain.", "The Curie–Weiss temperature is much rougher than an ordering temperature, and can have the wrong sign where couplings compete.", "A coupling's neighbours are the number of such pairs that an atom of its first site has, on average.", "An element's sites are numbered as they come in the structure.", "The remaining notes are on the crystal's structure and ground state.", "r²SCAN puts the magnetic metals Cr, Fe and Co too low in energy beside many of their compounds, so one that has been made can seem unstable, most of all where that element is among its competing phases.", "r²SCAN can give a metal moments that are too large, or that the real one lacks, and can choose the wrong order."], "caution": "Some of these results are doubtful; see the notes after them.", "structure": {"cell": {"a": 10.347, "b": 3.887, "c": 6.688, "beta": 129.5}, "sites": [["Ca", "2a", 0, 0, 0], ["Sc", "2a", 0.1194, 0, 0.6628], ["Fe", "2a", 0.3663, 0, 0.5278], ["Fe", "2a", 0.7697, 0, 0.1415], ["Si", "2a", 0.4093, 0, 0.2362], ["Si", "2a", 0.7219, 0, 0.4367], ["C", "2a", 0.5731, 0, 0.8268]], "relaxed_in": "r²SCAN", "starting_structure": "a calculated one from the Open Quantum Materials Database"}, "values": {"curie_temperature_K": null, "mean_field_temperature_K": null, "curie_weiss_temperature_K": -931, "model_keeps_the_order": false, "magnon_bandwidth_meV": null, "mean_spins_with_what_they_induce_μB": {"Fe1": 0.95, "Fe2": 0.79}, "chief_couplings": [{"pair": "Fe1–Fe2", "distance_Å": 2.86, "neighbours": 2, "spins": "opposed", "J_meV": -26.4}, {"pair": "Fe1–Fe2", "distance_Å": 3.53, "neighbours": 1, "spins": "opposed", "J_meV": -89.3}, {"pair": "Fe1–Fe2", "distance_Å": 6.29, "neighbours": 2, "spins": "opposed", "J_meV": -4.7}, {"pair": "Fe1–Fe1", "distance_Å": 3.89, "neighbours": 2, "spins": "parallel", "J_meV": -20.1}, {"pair": "Fe1–Fe1", "distance_Å": 5.59, "neighbours": 4, "spins": "parallel", "J_meV": -6.5}, {"pair": "Fe2–Fe2", "distance_Å": 3.89, "neighbours": 2, "spins": "parallel", "J_meV": -14.7}, {"pair": "Fe2–Fe2", "distance_Å": 5.59, "neighbours": 4, "spins": "parallel", "J_meV": -5.4}]}, "ground_state": {"method": "r²SCAN", "program": "dft", "energy_above_hull_meV_per_atom": 61, "magnetic_order": "ferrimagnetic", "kind_of_order_is_decided_in_this_method": false}, "notes_on_the_results": {"notes": ["In this calculation it is a metal.", "All of one atom's couplings add up to: Fe1 +118, Fe2 +117 meV. In such a sum each counts as positive where it favours this order. The model fades them out between 12 and 24 Å, and each sum is of the faded ones, though the chief couplings are given whole. Couplings that aren't listed change these sums markedly. In the model, parallel spins lie 181 meV per spin above this order, with the structure held.", "Cooled in UppASD, the model ends in another collinear order, 9.2 meV per spin below this order. That gain is 13.5% of the cooled state's energy. In that state the Fe1–Fe2 pairs at 2.86 Å that are opposed in this order have a mean cosine of 0.00, and the Fe1–Fe1 pairs at 3.89 Å that are parallel in this order have a mean cosine of −1.00.", "In a classical Monte Carlo (UppASD) the cooled state orders at 215 K, against 528 K in mean field. Since that state isn't the collinear order that was calculated, neither of its temperatures is given as a value. Couplings from small turns may not hold so far from the calculated order, so they suggest only that turning some spins would lower it. Moments this small change their size as they turn, which the model leaves out, so the temperatures may be wrong by a factor of two or more. In a ferrimagnet the Curie–Weiss temperature describes only the susceptibility far above the transition, and says little about the transition itself.", "The response is on a k-mesh of 1,080 points, with a smearing of 0.1 eV.", "A metal's distant couplings converge slowly. In our test on 142 metals of up to 16 atoms, by the force theorem, a k-mesh 1.5 times as fine, with the couplings faded out by 36 Å, changed the mean-field temperature by a median 1%. It changed those stiffnesses and magnon speeds that we would give as values by a median 3%, and one in ten by over 14%, and it reversed the order's stability against small turns in 9 of the metals."]}, "run_times": {"this_property": ["r²SCAN single point (7 atoms, 144 k-points, spin-polarised, light settings): 16 s on 4 vCPUs (AMD EPYC).", "r²SCAN single point with exchange couplings (7 atoms, 1,080 k-points, spin-polarised): 17 min on 8 vCPUs (Intel Xeon).", "UppASD, classical Heisenberg Monte Carlo temperature scan with the model's ground state (2 spins and 1,113 couplings per cell, supercells of some thousands of spins): 8.6 min on 2 vCPUs (AMD EPYC).", "Together these used 2.6 vCPU-hours."]}}